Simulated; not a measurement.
{"formula": "Na4Sc3TcO8", "space_group": "R-3m", "property": "magnetic ground state among collinear orders", "method": {"name": "r²SCAN", "program": "dft", "known_error": "On insulators without a U in our tests, it told rightly whether a magnet has a net moment or is an antiferromagnet in 124 of 135, missed measured ordered moments by 0.4 μB on average, and gave an order to 9 of 22 that really have none. Its competing phases and elements may have used any of our builds. Put on one zero, their energies agreed within 0.13 meV per atom in nine of ten, but about one magnetic run in fifty ended in another state."}, "notes": ["The moments are spins alone, and a site's is that within a sphere whose radius is about 0.4 of its atom's shortest bond. That holds only a third to three quarters of a 4d or 5d ion's spin.", "A label such as O2 counts that element's sites, in the structure's order."], "caution": "Some of these results are doubtful; see the notes after them.", "values": {"magnetic_order": "antiferromagnetic", "kind_of_order_is_decided_in_this_method": true, "net_moment_μB_per_formula_unit": 0.0, "site_moments_μB": {"Tc": [1.23, -1.23], "O2": [0.04, -0.04]}, "list_of_orders": [{"order": "the ground state's order (spins opposed in 2/3 of the Tc–Tc pairs at 6.25 Å and 1/3 at 6.50 Å)", "energy_meV_per_magnetic_atom": -4.7}, {"order": "spins opposed in none of the Tc–Tc pairs at 6.25 Å and all at 6.50 Å", "energy_meV_per_magnetic_atom": -0.8}, {"order": "parallel spins", "energy_meV_per_magnetic_atom": 0}, {"order": "spins opposed in 2/3 of the Tc–Tc pairs at 6.25 Å and 2/3 at 6.50 Å", "energy_meV_per_magnetic_atom": 3.4}]}, "structure": {"cell": {"a": 6.253, "c": 16.226}, "sites": [["Na", "3a", 0, 0, 0], ["Na", "9e", 0.5, 0, 0], ["Sc", "9d", 0.5, 0, 0.5], ["Tc", "3b", 0, 0, 0.5], ["O", "6c", 0, 0, 0.2344], ["O", "18h", 0.1667, 0.8333, 0.5699]], "relaxed_in": "r²SCAN", "starting_structure": "a calculated one from the Alexandria database"}, "ground_state": {"method": "r²SCAN", "program": "dft", "energy_above_hull_meV_per_atom": 56}, "notes_on_the_results": {"notes": ["By their coarse meshes of k-points, the list's energies can be several meV off.", "Spins are opposed in 2/3 of the Tc–Tc pairs at 6.25 Å and in 1/3 at 6.50 Å. The spins form alternating (101) layers, 5.1 Å apart. With its spins parallel, the net moment is 2.00 μB per formula unit, which counts the spin outside the spheres too.", "This is the lowest state found from 12 collinear starts. The list's distances and energies, per Tc, are from rougher runs with fewer k-points, on one structure close to the final one. With the two compared states relaxed and with the full k-points, this state lies 4.6 meV per Tc below parallel spins. The list leaves out further states, from +2.9 up. In the list, the state at 0 is a metal.", "The starting structure's symmetry leaves electrons in a partly filled degenerate level, so strains that split it were tried too, and led to this state. Parallel spins weren't found with the same distortion, so the small difference between the two may hold more than a coupling of the spins.", "A distortion to a lower symmetry shifts atoms by up to 0.03 Å, which is averaged out in the structure that is given. Before that averaging, Tc has 6 O (4 at 2.12 and 2 at 2.16 Å).", "Without a U, the gap in r²SCAN of a compound with moments on an open d shell can be several times too narrow."]}}